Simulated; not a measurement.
{"formula": "Sb2OSe2", "space_group": "C2/m", "property": "quasiparticle band gap", "method": {"name": "G₀W₀ from r²SCAN, without phonons or spin–orbit coupling, but for the values that name the coupling", "program": "dft", "known_error": "In our tests on 25 oxides such as SnO₂, CaO and LaAlO₃, G₀W₀ from r²SCAN missed 12 measured band gaps by 0.4 eV on average, either way, and lay 0.3 above 13 edges of absorption."}, "notes": ["For the gap with spin–orbit coupling, each band edge is moved as the coupling moves it in r²SCAN.", "The DFT code gives the quasiparticle levels, and our own scripts extrapolate them in plane waves and k-points and interpolate them onto a denser mesh of k-points.", "Coordinates of k are in the reciprocal axes of the conventional cell."], "caution": "Some of these results are doubtful; see the notes after them.", "values": {"band_gap_eV": 1.59, "gap_type": "indirect", "valence_top_at": "zone-boundary point k = (0, 0, 0.5)", "conduction_bottom_at": "zone-boundary point k = (1, 0, −0.5)", "least_direct_gap_eV": 1.7, "least_direct_gap_at": "zone-boundary point k = (1, 0, 0)", "numerical_error_eV": 0.07, "quasiparticle_weight_at_valence_top": 0.76, "quasiparticle_weight_at_conduction_bottom": 0.78, "gap_between_the_same_states_in_r²SCAN_eV": 1.12, "gap_between_the_same_states_with_bare_exchange_eV": 6.0, "band_gap_with_spin_orbit_eV": 1.54, "least_direct_gap_with_spin_orbit_eV": 1.64}, "structure": {"cell": {"a": 11.375, "b": 4.106, "c": 10.528, "beta": 103.53}, "sites": [["Sb", "4i", 0.1144, 0, 0.3786], ["Sb", "4i", 0.2009, 0, 0.8713], ["O", "4i", 0.2587, 0, 0.0677], ["Se", "4i", 0.3462, 0, 0.413], ["Se", "4i", 0.413, 0, 0.8119]], "relaxed_in": "r²SCAN+rVV10", "starting_structure": "a calculated one, made by putting other elements into a structure from the Materials Project or the Crystallography Open Database and relaxing it with the learned potential PET-OMat"}, "ground_state": {"method": "r²SCAN+rVV10", "program": "dft", "energy_above_hull_meV_per_atom": 6, "band_gap_eV": 1.08, "band_gap_with_spin_orbit_eV": 1.04, "magnetic_order": "none"}, "notes_on_the_results": {"notes": ["G₀W₀ starts from r²SCAN without rVV10, whose gap on this structure is 1.10 eV.", "In r²SCAN+rVV10 the valence-band top is at a point near k = (0.87, 0.27, −0.47), where G₀W₀'s band is too near its own top to tell which is higher.", "On 25 k-points, with the screening and the empty bands cut off at 100 eV, G₀W₀'s gap is an unconverged 1.46 eV. Extrapolating the mesh, from 12 and 25 points, changes that by +0.03 eV. Extrapolating the basis, by runs with harder PAW files and cutoffs of up to 260 eV on a coarser mesh, and by a remainder that is fitted to higher cutoffs in small cells, changes it by +0.10 eV. An edge lies between the mesh's points, where the correction is interpolated. The numerical error is about ±0.07 eV, mostly from the basis."]}, "run_times": {"this_property": ["G₀W₀@r²SCAN quasiparticle energies with their ground state, 4 runs (10 atoms): from 13 s (3 k-points, 611 bands, 100 eV screening cutoff) to 41 s (3 k-points, 1,231 bands, 165 eV screening cutoff) on 4 vCPUs (Intel Xeon), summing to 1.8 min.", "G₀W₀@r²SCAN quasiparticle energies with their ground state, 2 runs (10 atoms): 18 s (25 k-points, 611 bands, 100 eV screening cutoff) and 40 s (3 k-points, 2,356 bands, 260 eV screening cutoff) on 16 vCPUs (Intel Xeon).", "r²SCAN+rVV10 single point with band energies, 2 runs (10 atoms, 48 k-points): 9 s (bands at 3 k-points) and 10 s (bands at 2 k-points) on 4 vCPUs (Intel Xeon).", "r²SCAN single point, 2 runs (10 atoms): 10 s (48 k-points) and 20 s (180 k-points) on 4 vCPUs (AMD EPYC).", "r²SCAN single point with band energies (10 atoms, 48 k-points, bands at 88 k-points): 10 s on 16 vCPUs (AMD EPYC).", "r²SCAN single point with band energies, 3 runs (10 atoms, 48 k-points): from 11 s (bands at 15 k-points) to 22 s (bands at 42 k-points) on 4 vCPUs (AMD EPYC), summing to 45 s.", "r²SCAN+SOC single point with band energies (10 atoms, 48 k-points, with a search for the band edges over many further k-points): 17 s on 16 vCPUs (Intel Xeon).", "r²SCAN single point with band energies (10 atoms, 48 k-points, bands at 2 k-points): 9 s on 4 vCPUs (Intel Xeon).", "Together these used 37 vCPU-minutes."]}}